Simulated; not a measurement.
{"formula": "C7H13NO2", "space_group": "P-1", "property": "effective masses", "method": {"name": "r²SCAN+rVV10 without spin–orbit coupling or phonons, as the bare bands' conductivity masses, averaged over each edge's carriers at 300 K", "program": "The DFT code and BoltzTraP2 26.3.1"}, "notes": ["A carrier's mass is the harmonic mean over directions.", "The distance to the next band is the least at one k-point, among the states within 0.1 eV of the edge.", "Values are capped at 50 mₑ. A heavier mass is only rough, and the interpolation's noise can make it far too light.", "Coordinates of k are in the reciprocal axes of the conventional cell.", "The remaining notes are on the crystal's structure and ground state.", "In a crystal of molecules, the gap in r²SCAN+rVV10 was typically 35 to 45% narrower than by G₀W₀ in our tests."], "values": {"electron_mass_mₑ": 3.1, "electron_masses_by_direction_mₑ": {"at 2° from [1−10]": 1.3, "at 16° from [110]": 5.1, "at 3° from the normal to the ab plane": 31}, "electron_density_of_states_mass_mₑ": 3.4, "effective_density_of_conduction_states_at_300_K_per_cm3": 1.6e+20, "conduction_bottom_at": "zone-boundary point k = (0.5, 0, 0)", "distance_to_the_next_conduction_band_eV": 0.21, "hole_mass_mₑ": 12, "hole_masses_by_direction_mₑ": {"along b": 4.5, "at 21° from the normal to the bc plane": "over 50", "at 4° from the normal to the ab plane": "over 50"}, "hole_density_of_states_mass_mₑ": 13, "effective_density_of_valence_states_at_300_K_per_cm3": 1.2e+21, "valence_top_at": "zone-boundary point k = (0.5, 0, −0.5)", "distance_to_the_next_valence_band_eV": 0.01}, "structure": {"cell": {"a": 4.99, "b": 6.339, "c": 12.14, "alpha": 95.96, "beta": 102.92, "gamma": 111.12}, "sites": [["C", "2i", -0.0035, 0.3398, 0.2835], ["C", "2i", 0.0836, 0.7763, 0.8437], ["C", "2i", 0.1654, 0.6004, 0.2951], ["C", "2i", 0.1744, 0.244, 0.3693], ["C", "2i", 0.1829, 0.2838, 0.106], ["C", "2i", 0.3555, 0.5445, 0.1256], ["C", "2i", 0.4427, 0.6563, 0.2525], ["H", "2i", 0.0142, 0.6655, 0.2434], ["H", "2i", 0.0918, 0.6898, 0.4572], ["H", "2i", 0.1923, 0.9635, 0.8531], ["H", "2i", 0.1036, 0.2079, 0.0136], ["H", "2i", 0.211, 0.6884, 0.6923], ["H", "2i", 0.2502, 0.722, 0.8937], ["H", "2i", 0.2173, 0.6214, 0.0751], ["H", "2i", 0.3067, 0.9062, 0.4058], ["H", "2i", 0.3307, 0.205, 0.1467], ["H", "2i", 0.4477, 0.7195, 0.4633], ["H", "2i", 0.4061, 0.4081, 0.6953], ["H", "2i", 0.4445, 0.416, 0.9047], ["H", "2i", 0.4411, 0.1561, 0.7335], ["O", "2i", 0.1907, 0.2986, 0.4747], ["O", "2i", 0.2982, 0.1211, 0.3332], ["N", "2i", 0.2578, 0.7348, 0.4151]], "relaxed_in": "r²SCAN+rVV10", "starting_structure": "a measured one from the Crystallography Open Database"}, "ground_state": {"method": "r²SCAN+rVV10", "program": "dft", "energy_above_hull_meV_per_atom": 72, "magnetic_order": "none"}, "notes_on_the_results": {"notes": ["The valence band comes within 0.02 eV of its top at the zone-boundary point k = (0.5, 0, 0) too.", "Holes, whose edge lies at the zone-boundary point k = (0.5, 0, −0.5): 4.45 mₑ along b, 110 at 21° from the normal to the bc plane and 150 at 4° from the normal to the ab plane, with a harmonic mean of 12.5. Their band comes within 0.02 eV of that edge at the zone-boundary point k = (0.5, 0, 0), where the gap counts as direct. Their density-of-states mass, with all bands and valleys, is 13.2 mₑ. At the edge's own wavevector, the next band lies 0.11 eV lower. Among the states within 0.1 eV of the edge, that vertical distance falls to about 0.01 eV.", "The remaining notes are on the crystal's structure and ground state.", "Its volume ends 8% smaller than in the measured structure from which it began. The calculation leaves out thermal and zero-point expansion."], "on_the_method": {"known_error": "We have no test on crystals of molecules or on bands as narrow as its electrons' and holes', whose masses depend strongly on the functional, and whose real carriers often hop as small polarons."}}, "run_times": {"this_property": ["r²SCAN+rVV10 single point with band energies, 5 runs (46 atoms, 32 k-points): from 15 s (bands at 107 k-points) to 17 s (bands at 320 k-points) on 16 vCPUs (AMD EPYC), summing to 82 s.", "BoltzTraP2, band interpolation and Boltzmann transport (46 atoms, 7 bands, 443 irreducible k-points): 11 s on 4 vCPUs (AMD EPYC).", "Together these used 23 vCPU-minutes."]}}